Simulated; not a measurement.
{"formula": "KNaGdTaO5", "space_group": "P4/nmm", "property": "vacancy", "of": {"defect": "Na vacancy", "charge": 0}, "method": {"name": "r²SCAN supercell, relaxed in a fixed cell", "program": "dft", "known_error": "In 25 pure metals the vacancy's energy was 0.3 eV from the measured one on average and up to 1.1 eV off, and five vacancies other than O's in compounds with a gap were 0.2 to 1.1 eV too low; no alloy or metallic compound was checked, and of magnetic compounds only two oxides, whose O vacancies were 0.3 and 0.9 eV too high."}, "notes": ["It is in a ferromagnetic supercell of 72 atoms that repeats every 11.3 Å.", "In the compound the chemical potential of Na is at most its element's, and wherever it is lower, the vacancy costs less by as much.", "Only the neutral defect was calculated, though in a crystal with a gap a charged one may cost less.", "The values leave out spin–orbit coupling.", "The remaining notes are on the crystal's structure and ground state.", "In a wide-gap oxide of Ti, V, Nb, Ta, Mo or W, the gap in r²SCAN is typically 0 to 15% below the measured edge of absorption, by our tests.", "r²SCAN can choose the wrong magnetic order, or give one to a crystal that really has none."], "caution": "Some of these results are doubtful; see the notes after them.", "values": {"formation_energy_with_its_atom_put_in_its_element_eV": 4.13, "the_same_with_no_atom_moved_eV": 4.6, "element_as": "bcc Na (space group Im-3m)", "change_of_net_moment_muB": -1.0}, "structure": {"origin_choice": 2, "cell": {"a": 5.666, "c": 8.215}, "sites": [["K", "2a", 0.75, 0.25, 0], ["Na", "2c", 0.25, 0.25, 0.2413], ["Gd", "2b", 0.75, 0.25, 0.5], ["Ta", "2c", 0.25, 0.25, 0.7394], ["O", "2c", 0.25, 0.25, 0.9641], ["O", "8j", 0.018, 0.018, 0.6677]], "relaxed_in": "r²SCAN", "starting_structure": "a calculated one from the Materials Project"}, "ground_state": {"method": "r²SCAN", "program": "dft", "energy_above_hull_meV_per_atom": 0, "magnetic_order": "ferromagnetic", "kind_of_order_is_decided_in_this_method": false}, "notes_on_the_results": {"notes": ["Relaxing moves the nearest atoms: 5 O by 0.06 Å outwards.", "The crystal's gap in r²SCAN is 3.72 eV, and the vacancy leaves 1.0 holes in the valence band or near it. Electrons or holes crowd the band of so small a cell, and an estimate of that, 0.20 eV, has been taken off the energy. Even so, the vacancy's energy can lie 0.5 eV from a lone one's.", "Many real oxides, nitrides and halides trap a hole on one or two anions beside a cation's vacancy, and a functional without exact exchange tends to spread it. So such a vacancy's empty levels may lie much deeper in the gap, and nothing here shows that it is a shallow acceptor.", "A learned potential (PET-OMat) gave DFT its first guess, and found no other low minimum by pushing the atoms around this vacancy.", "The remaining notes are on the crystal's structure and ground state.", "The magnetic order is undecided, since the lowest states are too close to rank with confidence.", "The gap depends on the order: in r²SCAN and on the same k-points, another state, with opposed spins and no net moment, has a gap that is 0.31 eV wider."]}, "run_times": {"this_property": ["The learned potential PET-OMat, relaxations of a supercell with a vacancy (71 atoms, 1 defect position): 82 s on 16 vCPUs (AMD EPYC).", "r²SCAN relaxation in a fixed cell, 2 runs (2×2×2 k-mesh, spin-polarised, 5 steps): 47 s (71 atoms) and 47 s (72 atoms) on 16 vCPUs (AMD EPYC).", "r²SCAN single point, 3 runs (71 atoms, spin-polarised): from 24 s (2×2×2 k-mesh) to 37 s (16 k-points) on 16 vCPUs (AMD EPYC), summing to 90 s.", "r²SCAN single point, 2 runs (18 atoms, spin-polarised): 18 s (32 k-points) and 22 s (64 k-points) on 4 vCPUs (AMD EPYC).", "Together these used 74 vCPU-minutes.", "Its runs, timed or not, include those on the perfect crystal, but not any shared ones behind its element's energy."]}}